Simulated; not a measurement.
{"formula": "FeSeO4", "space_group": "Cmcm", "property": "band gap and magnetic moments under pressure", "method": {"name": "r²SCAN+U (U = 2.5 eV on Fe), from cells of slightly less and more volume with the shape and atoms relaxed, at 0 K", "program": "dft", "known_error": "In our tests of r²SCAN on nine mostly stiff crystals without moments, the gap's dE/d ln V was on average 1.0 eV from the measured one and its dE/dP 7 meV per GPa, though a soft crystal's error per GPa can be many times that, and those tests say nothing of a magnet's slopes."}, "notes": ["The remaining notes are on the crystal's structure and ground state.", "In our tests on oxides, the gap in r²SCAN with a U missed measured ones by 0.5 eV on average, and was about as often too wide as too narrow.", "r²SCAN+U can choose the wrong magnetic order, or give one to a crystal that really has none."], "caution": "Some of these results are doubtful; see the notes after them.", "structure": {"cell": {"a": 5.547, "b": 8.262, "c": 6.613}, "sites": [["Fe", "4a", 0, 0, 0], ["Se", "4c", 0, 0.3512, 0.25], ["O", "8f", 0, 0.2448, 0.0421], ["O", "8g", 0.2455, 0.468, 0.25]], "relaxed_in": "r²SCAN+U (U = 2.5 eV on Fe)", "starting_structure": "a calculated one from the Materials Project"}, "values": {"gap_slope_with_pressure_meV_per_GPa": -14.1, "gap_slope_with_log_volume_eV": 0.85, "least_direct_gap_slope_with_log_volume_eV": 0.79, "log_moment_slope_with_log_volume": 0.03, "hydrostatic_bulk_modulus_GPa": 60.3}, "ground_state": {"method": "r²SCAN+U", "program": "dft", "energy_above_hull_meV_per_atom": 76, "band_gap_eV": 1.98, "magnetic_order": "antiferromagnetic"}, "notes_on_the_results": {"notes": ["With 2% less and more volume (steps of 0.02 in ln V), and the shape and atoms relaxed, in the same magnetic order, the pressure changes by +1.26 and −1.15 GPa, which is a bulk modulus of 60.3 GPa. Each 1% of volume changes a by 0.04%, b by 0.39% and c by 0.57%.", "The r²SCAN+U gap changes by −16 meV when squeezed and by +18 meV when stretched, so dE/d ln V is 0.85 eV and dE/dP is −14.1 meV per GPa.", "The least direct gap changes by −15 meV when squeezed and by +17 meV when stretched, so its dE/d ln V is 0.79 eV and its dE/dP is −13.2 meV per GPa.", "The integral of the spin density's size, which is 0.66 μB per atom, changes by −0.06% when squeezed and by +0.06% when stretched, so d ln m/d ln V is 0.03.", "A slope of under 1 eV in the volume is within the method's error, so even its sign is unsure."]}, "run_times": {"this_property": ["r²SCAN+U relaxation in a fixed cell, 6 runs (12 atoms, 240 k-points, spin-polarised): from 17 s (2 steps) to 71 s (5 steps) on 16 vCPUs, summing to 3.7 min.", "r²SCAN+U single point with band energies, 3 runs (12 atoms, 240 k-points, bands at 72 k-points, spin-polarised): 12 to 16 s each on 16 vCPUs (AMD EPYC), summing to 42 s.", "Together these used 70 vCPU-minutes."]}}